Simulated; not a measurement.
{"formula": "CaMg2", "space_group": "P6_3/mmc", "property": "relaxed structure and ground state", "method": {"name": "B3LYP", "program": "dft", "in_general": "The crystal is relaxed with density functional theory in a plane-wave PAW code, using B3LYP, a hybrid functional that was fitted to molecules, with a fifth of exact exchange, with spin. DFT starts from a learned potential's guess (PET-MAD or PET-OMat) where that lies near the starting structure, and from the starting structure too where the guess goes far. A few collinear magnetic orders are tried wherever a moment survives, and the relaxation keeps the starting symmetry unless such an order lowers it. All this is at 0 K, for perfectly ordered crystals, without zero-point energy, spin–orbit coupling, a Hubbard U or long-range dispersion forces. Here r²SCAN relaxes each crystal first and searches its magnetic orders. B3LYP then relaxes it again on a coarser k-mesh, and its energy is corrected to the usual mesh by the change that r²SCAN shows between the two. In HSE06, where we tested it, that leaves an error of about 2 meV per atom in an insulator, and up to 20 in a metal. Where both functionals give a crystal no moments and a gap of over 0.15 eV, and r²SCAN shows that the coarser mesh displaces its structure, that is corrected in the same way."}, "notes": ["B3LYP began from r²SCAN's result, and ran on a coarser k-mesh. Its energy is corrected to the usual mesh by the change that r²SCAN shows between the two, which in a metal leaves it uncertain by 5 to 20 meV per atom."], "structure": {"cell": {"a": 6.21, "c": 10.261}, "sites": [["Ca", "4f", "1/3", "2/3", 0.0608], ["Mg", "2a", 0, 0, 0], ["Mg", "6h", 0.8314, 0.6628, 0.25]], "relaxed_in": "B3LYP", "starting_structure": "a measured one from the Crystallography Open Database", "before_relaxation": {"space_group": "P6_3/mmc", "cell": {"a": 6.261, "c": 10.157}, "sites": [["Ca", "4f", "1/3", "2/3", 0.0619], ["Mg", "2a", 0, 0, 0], ["Mg", "6h", 0.8313, 0.6626, 0.25]]}}, "values": {"volume_Å3_per_atom": 28.56, "density_g_per_cm3": 1.72, "formation_energy_eV_per_atom": -0.141, "band_gap_eV": 0.0, "magnetic_order": "none"}, "measured": ["Measured at an unlisted temperature: a = 6.261 Å and c = 10.157 Å (Amerioun et al., Inorganic Chemistry, 2003; COD 4313238). The relaxed volume is 0.6% smaller. In the measured cell, the relaxed fractional coordinates put every atom within 0.02 Å of its measured place."], "notes_on_the_results": {"notes": ["Relaxed CaMg₂: space group P6_3/mmc, 12 atoms in the primitive cell, 28.56 Å³ per atom, 1.72 g/cm³", "Neighbours: Ca has 12 Mg (3 at 3.64, 3 at 3.65 and 6 at 3.66 Å) and 4 Ca (3 at 3.80 and 1 at 3.88 Å). Mg1 has 6 Mg at 3.14 Å and 6 Ca at 3.64 Å [icosahedron]. Mg2 has 6 Mg (2 at 3.07 and 4 at 3.14 Å) and 6 Ca (2 at 3.65 and 4 at 3.66 Å) [icosahedron].", "Formation energy: −0.141 eV per atom, from fcc Ca (space group Fm-3m) and hcp Mg (space group P6_3/mmc).", "Magnetism: no moments. No lower state with moments came from a search in r²SCAN.", "r²SCAN had relaxed the crystal to 28.26 Å³ per atom.", "Band gap (B3LYP): none, so it is a metal."]}, "run_times": {"this_calculation": ["r²SCAN single point, 10 runs (12 atoms): from 4 s (48 k-points) to 22 s (144 k-points, spin-polarised, light settings) on 4 vCPUs (AMD EPYC), summing to 2.0 min.", "r²SCAN single point, 2 runs (24 atoms, 72 k-points, spin-polarised, light settings): 10 to 17 s each on 16 vCPUs (AMD EPYC).", "r²SCAN relaxation, 2 runs (12 atoms): 6 s (320 k-points, 4 steps) and 13 s (144 k-points, 6 steps) on 16 vCPUs (AMD EPYC).", "B3LYP relaxation (12 atoms, 48 k-points, 4 steps): 92 s on 16 vCPUs (AMD EPYC).", "Together these used 45 vCPU-minutes."]}}